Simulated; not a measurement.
{"formula": "BiGaTeO6", "space_group": "P312", "property": "point defect", "of": {"defect": "Si on Ga's site"}, "method": {"name": "r²SCAN supercell at one k-point, searched from several starting structures in PBEsol, corrected for its size, and set against HSE06's band edges", "program": "VASP 6.6.1, with our DFT code for the band edges and the permittivity, and pydefect 0.10.1 for the correction", "known_error": "Twenty donors' levels were 0.15 eV from measured ones on average, but the seven deeper than 0.1 eV were 0.4 off and the worst 1.4; formation energies were 0.5 eV off for Schottky and Frenkel pairs, nearly all in halides, and a like calculation of neutral oxygen vacancies was 0.8 eV off."}, "notes": ["Charges from +1 to −1 were calculated, in a supercell of 72 atoms whose images lie 10.0 Å apart. There, at one mean-value k-point, away from Γ, VASP relaxed ten defect structures with PBEsol, and then, with r²SCAN, the best at each charge that the defect held. A relaxation stops, often at its first step in the second functional, once it is predicted to gain under 4 meV more in the first or 8 meV in the second, and that gain is counted. One that runs out of steps may have up to 50 meV left. The size correction (after Kumagai and Oba) uses a static permittivity of 22 to 29 by axis.", "Only the nearest neighbours are listed, so longer bonds may be left out. In such a compound of Bi, HSE06's gap may be too wide as well as too narrow, and the levels' depths err with it. The edges' error also passes into the formation energies of charged states, and of those with a shallow or localised carrier.", "The remaining notes are on the crystal's structure and ground state.", "With spin–orbit coupling a gap in r²SCAN is usually too narrow, so it needn't be nearer the real one than the gap without."], "caution": "Some of these results are doubtful; see the notes after them.", "values": {"host_band_gap_eV": 3.58, "stable_charges": null, "transition_levels": [{"charges": "+1/0", "above_valence_band_eV": null, "below_conduction_band_eV": null}], "formation_energy_with_fermi_level_at_valence_band_top_eV": {"+1": -0.84, "0": null}, "formation_energy_with_fermi_level_in_mid_gap_eV": 0.96, "growth_for_these_energies": {"favours_the_defect": "most", "chemical_potentials_from_elements_at_0_K_eV": {"Si": -6.86, "Ga": -3.81}, "in_equilibrium_with": ["solid SiO₂ from the Materials Project", "solid BiTeO₄ from the Materials Project"]}}, "structure": {"cell": {"a": 5.163, "c": 5.01}, "sites": [["Bi", "1a", 0, 0, 0], ["Ga", "1d", "1/3", "2/3", 0.5], ["Te", "1f", "2/3", "1/3", 0.5], ["O", "6l", 0.3741, 0.0073, 0.2854]], "relaxed_in": "r²SCAN", "starting_structure": "a calculated one from the Open Quantum Materials Database"}, "ground_state": {"method": "r²SCAN", "program": "our DFT code", "energy_above_hull_meV_per_atom": 0, "magnetic_order": "none"}, "notes_on_the_results": {"notes": ["Aligned by the mean electrostatic potential, HSE06's valence-band top lies 0.50 eV below r²SCAN's, and its conduction-band bottom 0.27 eV above r²SCAN's, whose gap is 2.81 eV with the supercell's settings. These values leave out spin–orbit coupling, which narrows the ground state's gap by 0.53 eV. Unless it is said below, a deep level stays put while those edges move, so its depth changes by that edge's shift.", "The level (+1/0) isn't settled: at a charge of 0, the search for a trapped electron found only one that has at most a quarter of its orbital on any one atom, and whose depth this method can't give. Such a carrier can still be a small polaron that one atom shares with its neighbours. By r²SCAN or r²SCAN+rVV10, with the self-interaction taken out, most that we examined had over two thirds of their orbital on seven atoms.", "At a charge of +1, it has 6 O at 1.81 Å, where Ga had 6 O at 1.98 Å. At a charge of −1, it has 6 O at 1.74 to 1.85 Å, where Ga had 6 O at 1.98 Å.", "These further numbers aren't settled. A state at a charge of 0 isn't counted, since a carrier might trap itself more deeply. If it is counted, then by r²SCAN's own states, at +1, 0 and −1, the metastable (+1/0) lies 0.55 eV below the conduction-band bottom. At a charge of 0 the search for a trapped electron found one that is bound by 0.97 eV, but only 25% of it lies on its leading atom. The distortion that traps the electron costs 1.34 eV, so that its light would peak at 1.27 eV.", "At a charge of −1, but for the move of the conduction-band bottom to HSE06's, electrons are bound hardly more deeply than in the perfect crystal, if at all, and may lie on the host. So that charge isn't counted. Whether a charge more negative than 0 is stable isn't known, since that turns on an energy that this method can't give.", "These numbers aren't settled, and are only for information. The charges that came out stable are +1 and −1. With the Fermi level at the valence-band top, the formation energy came out at 2.74 eV or less at a charge of 0 and 4.61 eV at −1. A bound isn't a run's energy, but that of the next charge with a weakly bound carrier added. Counted from the valence-band top, the runs put the level (+1/−1) at 2.72 eV.", "O₂ is taken as no richer than at 1000 K and 1 bar, and all else is at 0 K. With the Fermi level less than 0.84 eV above the valence-band top its energy is below zero, so it would form until it had pushed the Fermi level back.", "The remaining notes are on the crystal's structure and ground state.", "Without spin–orbit coupling, a wide gap in r²SCAN of an oxide of Bi is typically within about 10% of the measured edge of absorption."]}, "run_times": {"this_property": ["Our DFT code, r²SCAN single point (9 atoms, 96 k-points): 7 s on 4 vCPUs (AMD EPYC).", "Our DFT code, HSE06 single point with band energies (9 atoms, 96 k-points, bands at 3 k-points): 39 s on 16 vCPUs (AMD EPYC).", "Our DFT code, r²SCAN single point with band energies (9 atoms, 6×6×6 k-mesh, bands at 4 k-points): 10 s on 4 vCPUs (AMD EPYC).", "Our DFT code, r²SCAN DFPT Γ-point phonons, permittivity and Born charges with their ground state (9 atoms, 96 k-points, further k-points of its own for the field's response): 17 s on 16 vCPUs (AMD EPYC).", "pydefect, finite-size charge corrections, 13 runs: 2 to 3 s each on 4 vCPUs, summing to 30 s.", "Its runs, timed or not, include those on the perfect crystal, and any on an element, but not those behind its hull of competing phases."]}}